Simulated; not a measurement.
{"formula": "Tl2InBr3", "space_group": "R-3c", "property": "effective masses", "method": {"name": "r²SCAN+rVV10 without spin–orbit coupling or phonons, as the bare bands' conductivity masses, averaged over each edge's carriers at 300 K", "program": "The DFT code and BoltzTraP2 26.3.1", "known_error": "In our tests against HSE06 with spin–orbit coupling, r²SCAN's mean masses were 8% off for the electrons of 12 semiconductors and 13% off for the holes of nine, which were mostly too light."}, "notes": ["A carrier's mass is the harmonic mean over directions.", "The distance to the next band is the least at one k-point, among the states within 0.1 eV of the edge.", "Spin–orbit coupling on its heavy atoms can change the masses markedly.", "Coordinates of k are in the reciprocal axes of the conventional cell.", "The remaining notes are on the crystal's structure and ground state.", "Without spin–orbit coupling, the gap in r²SCAN+rVV10 of a halide of Tl or Pb is typically about 10% too narrow.", "With spin–orbit coupling a gap in r²SCAN+rVV10 is usually too narrow, so it needn't be nearer the real one than the gap without."], "values": {"electron_mass_mₑ": 0.35, "electron_masses_by_direction_mₑ": {"in the ab plane": 0.4, "along c": 0.27}, "electron_density_of_states_mass_mₑ": 0.75, "effective_density_of_conduction_states_at_300_K_per_cm3": 1.6e+19, "conduction_bottom_at": "zone-boundary point k = (0, 0.5, 1)", "distance_to_the_next_conduction_band_eV": 0.56, "hole_mass_mₑ": 0.39, "hole_masses_by_direction_mₑ": {"in the ab plane": 0.51, "along c": 0.27}, "hole_density_of_states_mass_mₑ": 0.39, "effective_density_of_valence_states_at_300_K_per_cm3": 6.1e+18, "valence_top_at": "Γ", "distance_to_the_next_valence_band_eV": 0.93}, "structure": {"cell": {"a": 7.712, "c": 24.691}, "sites": [["Tl", "12c", 0, 0, 0.1675], ["In", "6b", 0, 0, 0], ["Br", "18e", 0.3383, 0, 0.25]], "relaxed_in": "r²SCAN+rVV10", "starting_structure": "a calculated one from the Alexandria database"}, "ground_state": {"method": "r²SCAN+rVV10", "program": "dft", "energy_above_hull_meV_per_atom": 56, "magnetic_order": "none"}, "run_times": {"this_property": ["r²SCAN+rVV10 single point with band energies, 2 runs (12 atoms, 25 k-points): 9 s (bands at 3 k-points) and 13 s (bands at 24 k-points) on 4 vCPUs (Intel Xeon).", "r²SCAN+rVV10 single point with band energies, 4 runs (12 atoms, 25 k-points): from 11 s (bands at 111 k-points) to 25 s (bands at 320 k-points) on 16 vCPUs (Intel Xeon), summing to 76 s.", "BoltzTraP2, band interpolation and Boltzmann transport (12 atoms, 2 bands, 211 irreducible k-points): 15 s on 4 vCPUs (AMD EPYC).", "Together these used 23 vCPU-minutes."]}}